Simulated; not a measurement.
{"molecule": "GeCl2(NH3)", "what": "The cross section and rate for the ionisation of amminedichlorogermanium by electrons, with its polarisability, in the gas", "formula": "H3Cl2GeN", "ligands": {"NH3": "ammine"}, "about": "Each species is calculated as one molecule in vacuum, in its lowest form found. Molecules are chosen to fill series, and some have never been made.", "series": ["The ions of MCl2(NH3), in the gas", "The ions of GeCl2L (L neutral), in the gas"], "method": {"structure": "The lowest form found of the neutral, a singlet, from starts that the learned potential OrbMol-v2 proposed. It was relaxed in ωB97X-D3(BJ), in PySCF.", "cross_section": "The binary-encounter-Bethe (BEB) model of Kim and Rudd (Phys. Rev. A 50, 3954), a formula with no fitted constant, on the binding and kinetic energies of Hartree–Fock orbitals from PySCF 2.15.1. Those are in def2-TZVP. The level with the largest share (94%) of the orbital that ωB97X-D3(BJ)'s ion lacks is moved to ωB97M-V's vertical ionisation energy, as is any that lies above that, and the others keep Hartree–Fock's energies, which are often too deep. The rates depend strongly on those levels, so they're rougher than the peak. It's the total over all the ions that a collision gives, but leaves out excitation followed by autoionisation. Orbitals of like energies are listed together. Atoms beyond Ne have that basis uncontracted, and SBKJC core potentials, after Huo and Kim (Chem. Phys. Lett. 319, 576). Ionisation from those cores is left out.", "on_G₀W₀'s_levels": "The same sum, on ωB97X-D3(BJ)'s orbitals in that basis, with their binding energies from PySCF's G₀W₀ (density-fitted, by analytic continuation), and with no level moved. Each estimates a band of the photoelectron spectrum, without spin–orbit coupling, though beyond about 20 eV a real band often breaks up into satellites. Levels that DFT puts deeper than 40 eV only keep DFT's energies, and are marked so. A level's make-up is Löwdin's, in the free atoms' orbitals.", "dipole_and_polarisability": "ωB97M-V without its VV10 term, in PySCF, with all electrons in x2c-TZVPPall and diffuse functions. The polarisability is the electronic part alone, from the dipole in small static fields."}, "checks_against_measurements": ["On 13 measured peak cross sections of main-group molecules (etchants, CO2 and halides of Si, Ga, Ge and Sn), BEB on Hartree–Fock's levels is off by a mean of 1.54 Å² (20.6%), and it misses the limits that were set beforehand (20% in values, 50% in their differences, and 85% of those with the right sign). Its mean signed error is -9.8%, and its largest is 3.71 Å². Its differences between related molecules are 38% off, and 10 of the 11 that are clearly not zero have the right sign. On those 13, BEB on G₀W₀'s levels is off by 22.7%, and misses the limits too. On 7 more (alcohols, oxides of nitrogen and C2H2), which are too few to judge, the two are off by 12.5% and 20.6%, or 16.1% and 19.5% with a rough value for SiMe4.", "The rates, and the cross sections away from the peak, aren't checked.", "On 240 measured photoelectron bands up to 20 eV, of 50 small closed-shell molecules with no metal (matched in order), G₀W₀ is off by a mean of 0.24 eV (1.6%) and at most 1.0 eV, which passes the limit of 3% that was set beforehand. On 58 measured first bands of closed shells, many with heavy atoms, G₀W₀ is off by a mean of 0.15 eV (1.3%) and at most 0.5 eV, which passes the limit of 3% that was set beforehand. Radicals' aren't checked.", "On 16 measured polarisabilities (of hydrides, halides, three metallocenes and OsO4), ωB97M-V is off by a mean of 0.31 Å³ (3.6%), which passes the limit of 6% that was set beforehand, as do its trends. It had no case like this one, so this counts as unchecked."], "vertical_ionisation_energy_eV": {"ωB97M-V": 9.27, "PBE0-D3(BJ)": 9.14, "r²SCAN-D4": 9.08, "B2GP-PLYP-D3(BJ)": 9.24, "CCSD(T)": 9.36}, "Hartree–Fock_orbitals_[binding_eV,kinetic_eV,electrons]": [[9.5, 19.3, 2, "moved to the ionisation energy"], [11.4, 24.1, 2], [11.9, 24.0, 4], [12.6, 20.3, 2], [13.3, 21.6, 2], [14.6, 30.6, 2], [18.6, 20.4, 2], [19.9, 36.1, 4], [28.3, 14.6, 2], [28.9, 13.7, 2], [33.9, 48.8, 2], [425.7, 601.8, 2]], "BEB_cross_section_Å²": {"10 eV": 0.152, "12 eV": 0.669, "15 eV": 2.55, "20 eV": 5.57, "30 eV": 9.59, "50 eV": 12.6, "70 eV": 13.0, "100 eV": 12.3, "200 eV": 9.41, "500 eV": 5.36, "1000 eV": 3.2}, "its_peak": {"eV": 66, "Å²": 13.0}, "BEB_rate_coefficient_for_Maxwellian_electrons_m³_per_s": {"kT = 2 eV": {"value": 4.2e-16, "with_the_methods'_highest_and_lowest_ionisation_energies": [4.1e-16, 4.6e-16]}, "kT = 3 eV": {"value": 3.3e-15, "with_the_methods'_highest_and_lowest_ionisation_energies": [3.2e-15, 3.5e-15]}, "kT = 5 eV": {"value": 2e-14, "with_the_methods'_highest_and_lowest_ionisation_energies": [2e-14, 2.1e-14]}, "kT = 10 eV": {"value": 9.9e-14, "with_the_methods'_highest_and_lowest_ionisation_energies": [9.8e-14, 1e-13]}}, "on_G₀W₀'s_levels": {"G₀W₀_levels_[binding_eV,kinetic_eV,electrons,make-up]": [[9.3, 20.9, 2, "42% Cl 3p, 28% Ge 4s"], [10.7, 24.4, 2, "99% Cl 3p"], [11.1, 23.2, 2, "99% Cl 3p"], [11.2, 25.7, 2, "89% Cl 3p"], [11.8, 20.1, 2, "84% Cl 3p"], [12.5, 21.6, 2, "82% Cl 3p"], [13.6, 31.4, 2, "45% N 2p, 31% Cl 3p"], [17.1, 19.2, 2, "40% Ge 4s, 27% N 2p"], [18.8, 36.7, 4, "66% N 2p, 30% H 1s"], [23.7, 14.8, 2, "90% Cl 3s"], [24.4, 13.7, 2, "81% Cl 3s"], [29.9, 49.5, 2, "60% N 2s, 33% H 1s"], [394.3, 601.4, 2, "100% N 1s", "DFT's"]], "BEB_cross_section_Å²": {"10 eV": 0.129, "12 eV": 0.93, "15 eV": 3.21, "20 eV": 6.57, "30 eV": 11.0, "50 eV": 14.1, "70 eV": 14.4, "100 eV": 13.6, "200 eV": 10.3, "500 eV": 5.82, "1000 eV": 3.47}, "its_peak": {"eV": 64, "Å²": 14.5}, "BEB_rate_coefficient_for_Maxwellian_electrons_m³_per_s": {"kT = 2 eV": 5.2e-16, "kT = 3 eV": 4e-15, "kT = 5 eV": 2.4e-14, "kT = 10 eV": 1.1e-13}, "agreement": "Its first level, at 9.34 eV, is 1% above ωB97M-V's vertical ionisation energy. Its peak is 11% above that on Hartree–Fock's levels, and its rate at kT = 3 eV is 21% above theirs."}, "in_ωB97M-V": {"dipole_moment_D": 5.49, "mean_polarisability_Å³": 11.3}, "atoms_in_ωB97X-D3(BJ)_Å": "Ge 0.000 0.000 0.000; Cl -0.621 1.535 -1.502; Cl 0.662 -1.606 -1.408; N 2.008 0.809 -0.210; H 2.095 1.747 0.169; H 2.716 0.207 0.199; H 2.155 0.848 -1.215", "run_times": ["ωB97X-D3(BJ) relaxations of a neutral species, with its vibrations, and its single points in four functionals and with spin–orbit coupling, and its ions at that structure, its Hartree–Fock orbitals and its dipole in small fields, in PySCF (7 atoms): 292 s on 4 vCPUs (Intel Xeon).", "ωB97X-D3(BJ) single points of a neutral and its cation, with the neutral's Hartree–Fock orbitals and G0W0 levels, in PySCF (7 atoms): 47 s on 4 vCPUs (Intel Xeon)."]}